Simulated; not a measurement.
{"material": "amorphous In₉₂Zn₈ oxide", "family": "amorphous oxide semiconductors", "design": {"base": "In", "second": "Zn", "second_percent": 8, "third": null, "third_percent": 0, "fourth": null, "fourth_percent": 0}, "nominal_atomic_percent": {"In": 37.4, "O": 59.35, "Zn": 3.25}, "method": "One cell of this glass, which learned potentials quenched from the melt and DFT then relaxed. One cell's values scatter about the glass's. Springs kept the hot anions from pairing. So fast a quench leaves more disorder than a real glass has, and the composition may really crystallise or unmix. VASP then calculated the cells in r²SCAN+rVV10 at one k-point, without spin. A cell counts as relaxed if no force is over 0.15 eV/Å. A learned potential proposes how the ions follow a strain or a field, and directions in which it slides are pinned. That can leave one cell's modulus a fifth too high. The moduli are Voigt's averages, an upper bound. Neighbours are counted within 1.32 times the cation's usual distance to its three nearest anions, and their means are over the cations. The mean bond length averages each kind of bond's median. The formation energy is from the elements' crystals and molecules, whose runs had their own cutoff and k-meshes, with no correction. The electrons' responses are plain r²SCAN's. The spectrum is of independent electrons on a finer mesh, with the empty bands raised by HSE06's shift. Tauc's line is fitted where α is 30,000 to 200,000 per cm, and no gap is given where it ends well below the cells' lowest transitions. The index is at 633 nm, from ε∞ in a finite field, with that spectrum's dispersion.", "check_against_measurements": {"summary": "Against measurements on dense films and bulk glasses of oxides and oxynitrides, this method's mean error, and its root-mean-square error in a change, were: density 1% low and 5% (45 cases); Young's modulus 18% low and 21% (29 cases); index 1% high and 3% (34 cases); dielectric constant κ 3% low and 37% (76 cases); Tauc gap 13% low and 23% (31 cases, and 1 with no value). Over amorphous materials of all sorts, they were 1% high and 2% for 50 bond lengths, and 1% high and 13% for 53 coordination numbers. No formation energy or thermal conductivity was compared.", "properties": {"density": {"bar": "met", "least_change_taken_as_resolved": "12%"}, "Young's modulus": {"bar": "missed, with an error in a change of 21% (23% among films), against a bar of 11% and 64% for predicting no change", "least_change_taken_as_resolved": "26%"}, "refractive index": {"bar": "missed, with an error in a change of 4.1% among films, against a bar of 3.5% and 19% for predicting no change", "least_change_taken_as_resolved": "7%"}, "dielectric constant κ": {"bar": "missed, with an error in a change of 37% (45% among films), against a bar of 15% and 90% for predicting no change", "least_change_taken_as_resolved": "57%"}, "mean bond length": {"bar": "missed, with an error in a change of 2.7% among films, against a bar of 2% and 22% for predicting no change", "least_change_taken_as_resolved": "4%"}, "mean coordination number": {"bar": "missed, with an error in a change of 13% (15% among films), against a bar of 10% and 69% for predicting no change", "least_change_taken_as_resolved": "17%"}}}, "atoms_in_the_cell": {"In": 38, "O": 61, "Zn": 4}, "density_g_per_cm3": 6.765, "youngs_modulus_gpa": 96.959, "mean_coordination": 5.429, "mean_bond_length_angstrom": 2.151, "formation_energy_ev_per_atom": -1.727, "bulk_modulus_gpa": 98.968, "shear_modulus_gpa": 36.268, "failures": [], "structure_from_the_learned_potential": {"cubic_cell_side_angstrom": 11.144, "positions_angstrom": {"In": [[1.045, 9.253, 10.421], [10.857, 3.44, 10.772], [9.197, 0.757, 0.381], [9.043, 7.609, 4.868], [4.911, 3.14, 8.501], [9.018, 5.1, 8.078], [7.284, 2.173, 6.229], [3.929, 0.037, 3.921], [7.965, 4.874, 5.08], [0.903, 9.659, 4.339], [10.966, 0.588, 8.604], [6.228, 3.019, 2.88], [7.339, 3.405, 10.475], [6.918, 10.887, 3.24], [3.283, 7.977, 5.55], [4.019, 3.394, 5.307], [2.589, 5.909, 10.337], [9.636, 9.237, 1.615], [7.033, 0.286, 8.985], [9.092, 8.994, 8.664], [8.4, 5.398, 1.852], [4.147, 10.692, 11.001], [5.659, 5.998, 7.637], [0.591, 5.132, 5.322], [6.836, 8.949, 0.115], [1.265, 3.635, 8.002], [3.399, 2.784, 0.096], [0.537, 7.597, 7.585], [3.019, 10.975, 7.116], [1.174, 1.647, 5.18], [3.33, 5.419, 2.468], [0.646, 7.033, 2.339], [6.07, 8.907, 6.435], [1.324, 0.617, 1.409], [6.126, 7.894, 3.278], [5.56, 6.007, 0.245], [9.398, 1.883, 3.219], [9.176, 10.55, 5.881]], "O": [[4.719, 8.567, 11.074], [0.751, 5.101, 10.07], [6.714, 4.435, 8.708], [0.028, 9.551, 8.64], [7.607, 9.182, 2.161], [3.407, 10.322, 9.053], [5.372, 2.466, 10.383], [6.686, 4.318, 1.136], [4.207, 3.749, 3.273], [2.32, 6.849, 1.106], [9.008, 0.043, 7.848], [8.162, 0.919, 4.799], [7.765, 1.174, 1.997], [10.925, 8.026, 0.533], [5.238, 7.386, 5.057], [4.353, 4.483, 7.022], [1.837, 9.421, 6.237], [3.808, 4.726, 0.547], [7.607, 6.319, 6.701], [7.431, 6.929, 0.413], [6.21, 3.562, 5.095], [8.736, 3.571, 6.584], [8.782, 9.789, 10.759], [4.579, 7.818, 7.459], [1.714, 6.738, 6.089], [4.578, 6.213, 9.572], [10.847, 2.626, 8.899], [1.977, 7.678, 9.273], [2.907, 3.307, 9.233], [3.335, 1.396, 5.508], [10.864, 0.09, 5.003], [5.01, 9.705, 2.809], [8.286, 1.67, 9.927], [11.081, 5.207, 7.379], [1.367, 2.8, 0.977], [9.839, 7.073, 8.881], [6.19, 10.868, 10.779], [9.896, 8.6, 6.475], [1.861, 3.591, 5.927], [1.901, 0.237, 3.467], [10.437, 5.502, 1.508], [9.901, 5.755, 4.699], [4.846, 6.804, 2.1], [1.355, 1.145, 7.306], [11.089, 2.835, 3.944], [8.209, 3.742, 3.29], [7.696, 6.538, 3.545], [0.17, 0.245, 10.697], [10.372, 0.019, 2.085], [4.449, 10.076, 5.754], [1.435, 5.286, 3.325], [9.098, 4.653, 10.2], [10.498, 8.413, 3.419], [7.036, 9.358, 8.274], [5.949, 1.435, 7.601], [3.466, 1.03, 1.116], [9.782, 2.687, 1.188], [2.293, 8.267, 3.512], [7.578, 9.322, 4.956], [5.568, 1.236, 3.696], [2.297, 9.839, 0.798]], "Zn": [[0.359, 3.872, 2.347], [3.939, 8.319, 9.2], [3.456, 8.441, 1.744], [10.369, 6.328, 10.635]]}}, "structure_relaxed_by_dft": {"cubic_cell_side_angstrom": 11.119, "positions_angstrom": {"In": [[1.056, 9.245, 10.391], [10.841, 3.44, 10.752], [9.184, 0.76, 0.383], [9.018, 7.587, 4.867], [4.894, 3.123, 8.484], [9.009, 5.082, 8.061], [7.26, 2.165, 6.225], [3.913, 0.031, 3.904], [7.937, 4.864, 5.059], [0.877, 9.646, 4.336], [10.928, 0.598, 8.583], [6.213, 3.002, 2.854], [7.33, 3.397, 10.443], [6.903, 10.865, 3.225], [3.269, 7.96, 5.529], [4.012, 3.38, 5.291], [2.589, 5.91, 10.317], [9.607, 9.206, 1.606], [7.006, 0.283, 8.973], [9.071, 8.975, 8.645], [8.394, 5.373, 1.839], [4.136, 10.665, 11.003], [5.645, 5.976, 7.61], [0.586, 5.105, 5.306], [6.82, 8.925, 0.102], [1.274, 3.627, 7.989], [3.406, 2.771, 0.116], [0.542, 7.596, 7.563], [3.019, 10.955, 7.108], [1.176, 1.645, 5.175], [3.331, 5.414, 2.468], [0.648, 7.024, 2.339], [6.058, 8.871, 6.424], [1.317, 0.627, 1.419], [6.119, 7.877, 3.272], [5.556, 5.994, 0.241], [9.385, 1.879, 3.221], [9.144, 10.536, 5.863]], "O": [[4.712, 8.533, 11.036], [0.764, 5.088, 10.033], [6.716, 4.408, 8.661], [0.024, 9.543, 8.619], [7.584, 9.162, 2.148], [3.369, 10.314, 9.057], [5.373, 2.455, 10.37], [6.669, 4.307, 1.126], [4.195, 3.729, 3.253], [2.319, 6.845, 1.104], [8.963, 0.053, 7.825], [8.129, 0.922, 4.78], [7.742, 1.175, 1.978], [10.909, 8.017, 0.526], [5.219, 7.35, 5.036], [4.33, 4.473, 7.01], [1.823, 9.406, 6.226], [3.797, 4.717, 0.546], [7.588, 6.329, 6.673], [7.434, 6.916, 0.404], [6.188, 3.555, 5.09], [8.715, 3.563, 6.566], [8.763, 9.773, 10.721], [4.561, 7.795, 7.441], [1.707, 6.717, 6.074], [4.58, 6.172, 9.538], [10.81, 2.634, 8.876], [1.975, 7.666, 9.246], [2.9, 3.229, 9.215], [3.336, 1.383, 5.503], [10.818, 0.118, 4.985], [4.979, 9.676, 2.775], [8.273, 1.662, 9.898], [11.056, 5.183, 7.356], [1.377, 2.796, 0.981], [9.816, 7.057, 8.846], [6.173, 10.846, 10.77], [9.883, 8.597, 6.453], [1.872, 3.582, 5.911], [1.884, 0.241, 3.467], [10.429, 5.496, 1.509], [9.879, 5.739, 4.683], [4.852, 6.78, 2.094], [1.344, 1.143, 7.292], [11.071, 2.844, 3.952], [8.192, 3.726, 3.28], [7.686, 6.519, 3.524], [0.17, 0.265, 10.679], [10.349, 0.009, 2.094], [4.441, 10.04, 5.736], [1.443, 5.282, 3.327], [9.08, 4.652, 10.192], [10.46, 8.397, 3.413], [7.009, 9.323, 8.27], [5.909, 1.413, 7.58], [3.477, 1.026, 1.156], [9.772, 2.683, 1.199], [2.27, 8.253, 3.508], [7.552, 9.3, 4.937], [5.549, 1.229, 3.679], [2.282, 9.831, 0.811]], "Zn": [[0.376, 3.871, 2.348], [3.935, 8.299, 9.177], [3.448, 8.432, 1.759], [10.35, 6.325, 10.607]]}}, "run_times": ["melt and quench on the learned potential PET-MAD-S 1.6 (with VASP's single points, to correct its pressure), 4 runs (101 to 103 atoms): 4,298 to 7,984 s each on 16 vCPUs (AMD EPYC).", "r²SCAN+rVV10 relaxation in VASP, 6 runs (101 to 103 atoms): 750 to 3,739 s each on 16 vCPUs (AMD EPYC, Intel Xeon).", "r²SCAN response to a field in VASP, 4 runs (101 to 103 atoms): 1,720 to 4,185 s each on 16 vCPUs (AMD EPYC, Intel Xeon).", "r²SCAN+rVV10 force constants in VASP, 4 runs (101 to 103 atoms): 1,289 to 2,471 s each on 16 vCPUs (AMD EPYC, Intel Xeon).", "r²SCAN+rVV10 elastic constants in VASP, 6 runs (101 to 103 atoms): 2,855 to 3,885 s each on 16 vCPUs (AMD EPYC, Intel Xeon).", "HSE06 levels in VASP, 4 runs (101 to 103 atoms): 290 to 490 s each on 16 vCPUs (AMD EPYC, Intel Xeon).", "r²SCAN optical spectrum in VASP, 4 runs (101 to 103 atoms): 1,306 to 1,926 s each on 16 vCPUs (AMD EPYC, Intel Xeon).", "melt and quench on the learned potential PET-MAD-S 1.6, 2 runs (101 atoms): 9,926 to 14,669 s each on 4 vCPUs (AMD EPYC)."]}